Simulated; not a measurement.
{"formula": "KCrF6", "space_group": "R-3", "property": "band gap and magnetic moments under pressure", "method": {"name": "r²SCAN+U (U = 1 eV on Cr), from cells of slightly less and more volume with the shape and atoms relaxed, at 0 K", "program": "dft", "known_error": "In our tests of r²SCAN on nine mostly stiff crystals without moments, the gap's dE/d ln V was on average 1.0 eV from the measured one and its dE/dP 7 meV per GPa, though a soft crystal's error per GPa can be many times that, and those tests say nothing of a magnet's slopes."}, "notes": ["The remaining notes are on the crystal's structure and ground state.", "In our tests on five chlorides and bromides, the gap in r²SCAN with a U was up to 1.5 eV too narrow. We have tested no fluoride, whose gap may be several eV too narrow.", "r²SCAN+U can choose the wrong magnetic order, or give one to a crystal that really has none."], "caution": "Some of these results are doubtful; see the notes after them.", "values": {"gap_slope_with_pressure_meV_per_GPa": -30.7, "gap_slope_with_log_volume_eV": 0.62, "least_direct_gap_slope_with_log_volume_eV": 0.62, "log_moment_slope_with_log_volume": 0.01, "hydrostatic_bulk_modulus_GPa": 20.3}, "structure": {"cell": {"a": 7.3, "c": 7.15}, "sites": [["K", "3a", 0, 0, 0], ["Cr", "3b", 0, 0, 0.5], ["F", "18f", 0.0704, 0.2232, 0.6431]], "relaxed_in": "r²SCAN+U (U = 1 eV on Cr)", "starting_structure": "a calculated one from the Materials Project"}, "ground_state": {"method": "r²SCAN+U", "program": "dft", "energy_above_hull_meV_per_atom": 0, "band_gap_eV": 0.83, "magnetic_order": "ferromagnetic", "kind_of_order_is_decided_in_this_method": false}, "notes_on_the_results": {"notes": ["With 2% less and more volume (steps of 0.02 in ln V), and the shape and atoms relaxed, in the same magnetic order, the pressure changes by +0.44 and −0.37 GPa, which is a bulk modulus of 20.3 GPa. Each 1% of volume changes a by 0.34% and c by 0.33%.", "The r²SCAN+U gap changes by −13 meV when squeezed and by +12 meV when stretched, so dE/d ln V is 0.62 eV and dE/dP is −30.7 meV per GPa.", "The gap stays direct, so the least direct gap has nearly the same slope.", "The integral of the spin density's size, which is 0.16 μB per atom, changes by −0.02% when squeezed and by +0.02% when stretched, so d ln m/d ln V is 0.01. The net moment doesn't change.", "Its elastic constants didn't settle whether the structure is mechanically stable, and these results are for it with its symmetry kept.", "A slope of under 1 eV in the volume is within the method's error, so even its sign is unsure.", "The remaining notes are on the crystal's structure and ground state.", "The magnetic order is undecided, since the lowest states are too close to rank with confidence."]}, "run_times": {"this_property": ["r²SCAN+U relaxation in a fixed cell, 5 runs (8 atoms, 325 k-points, spin-polarised): from 8 s (1 step) to 18 s (5 steps) on 16 vCPUs (AMD EPYC), summing to 62 s.", "r²SCAN+U single point with band energies, 3 runs (8 atoms, 325 k-points, bands at 35 k-points, spin-polarised): 16 s each on 4 vCPUs (AMD EPYC), summing to 48 s.", "Together these used 20 vCPU-minutes."]}}